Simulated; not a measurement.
{"formula": "CoFe2O4", "space_group": "Imma", "property": "formation and cohesive energy", "units": {"formation energy": "eV per atom", "cohesive energy": "eV per atom"}, "notes": ["These energies are for 0 K, without zero-point motion, and without spin–orbit coupling unless their method names it.", "The starting structure is a guess, made by putting its elements into the structure of NiFe2O4 from the Materials Project, with 14 atoms in the primitive cell.", "The real crystal is a cubic spinel that is mostly inverse, with Co and Fe mixed on the octahedral sites. This is an ordered model of the wholly inverse one, in Imma, whose a and b axes lie at 45° to the cube's.", "The ground states with a U are in r²SCAN+U (U = 2.3 eV on Co and 2.5 eV on Fe) and PBE+U (U = 3.32 eV on Co and 3.5 eV on Fe).", "Each ground state has the lowest of a few collinear magnetic orders, which needn't be the real crystal's.", "A method without structure_from relaxed the crystal itself. Its time sums all of its runs on this crystal, with any search of magnetic orders. A method with structure_from starts from that ground state, whose runs its time leaves out, and so does one with relaxed_again_from, which then relaxes the crystal by its own method. Runs on elements and free atoms, which many crystals share, are mostly left out too. Machines differ, so like runs' times can differ severalfold. K-points are counted before symmetry."], "notes_on_several_methods": [{"methods": ["PBE", "PBEsol", "revPBE", "RPBE", "BEEF-vdW", "PBE+D3", "rev-vdW-DF2", "revPBE+D3", "r²SCAN"], "note": "The ground state's runs didn't search the filling of the open d or f shell, so a state of lower energy, perhaps with a gap, may have been missed."}], "calculated": {"GGAs": [{"method": "PBE", "program": "our DFT code", "values": {"formation energy": -1.156}, "magnetic_order": "ferrimagnetic", "vCPU_hours": 4.5, "longest_run": "Our DFT code, PBE single point (14 atoms, 5×5×5 k-mesh, spin-polarised, light settings): 6.4 min on 4 vCPUs (Intel Xeon)"}, {"method": "PBEsol", "program": "our DFT code", "values": {"formation energy": -1.175}, "magnetic_order": "ferrimagnetic", "vCPU_hours": 3.7, "longest_run": "Our DFT code, PBEsol single point, with its SCF unconverged (14 atoms, 5×5×5 k-mesh, spin-polarised, light settings): 5.9 min on 4 vCPUs (Intel Xeon)", "notes_on_the_results": {"notes": ["Its formation energy is from ferromagnetic hcp Co (space group P6_3/mmc), hcp Fe (space group P6_3/mmc, antiferromagnetic in PBEsol, unlike the real metal; PBEsol puts this form 37 meV per atom lower than bcc Fe) and O₂ molecules."]}}, {"method": "revPBE", "program": "our DFT code", "values": {"formation energy": -1.049}, "magnetic_order": "ferrimagnetic", "vCPU_hours": 2.0, "longest_run": "Our DFT code, revPBE relaxation (14 atoms, 300 k-points, spin-polarised, 6 steps): 98 s on 4 vCPUs (Intel Xeon)"}, {"method": "RPBE", "program": "our DFT code", "values": {"formation energy": -1.051}, "magnetic_order": "ferrimagnetic", "vCPU_hours": 2.5, "longest_run": "Our DFT code, RPBE single point (28 atoms, 64 k-points, spin-polarised, light settings): 78 s on 4 vCPUs (AMD EPYC)"}], "GGAs with dispersion forces": [{"method": "BEEF-vdW", "program": "VASP 6.6.1", "values": {"formation energy": -1.21}, "magnetic_order": "ferrimagnetic"}, {"method": "PBE+D3", "program": "our DFT code", "caution": "Some of these results are doubtful; see the notes after them.", "values": {"formation energy": -1.193}, "magnetic_order": "ferrimagnetic", "vCPU_hours": 2.7, "longest_run": "Our DFT code, PBE+D3 single point (14 atoms, 128 k-points, spin-polarised, light settings): 4.1 min on 4 vCPUs (Intel Xeon)", "notes_on_the_results": {"notes": ["D3's coefficients change steeply with this crystal's size, which may have given it a false cell, energy, modulus or magnetic order."]}}, {"method": "rev-vdW-DF2", "program": "VASP 6.6.1", "values": {"formation energy": -1.291}, "magnetic_order": "ferrimagnetic, undecided"}, {"method": "revPBE+D3", "program": "our DFT code", "caution": "Some of these results are doubtful; see the notes after them.", "values": {"formation energy": -1.124}, "magnetic_order": "ferrimagnetic", "vCPU_hours": 4.2, "longest_run": "Our DFT code, revPBE+D3 single point (14 atoms, 128 k-points, spin-polarised, light settings): 4.6 min on 4 vCPUs (Intel Xeon)", "notes_on_the_results": {"notes": ["D3's coefficients change steeply with this crystal's size, which may have given it a false cell, energy, modulus or magnetic order."]}}], "meta-GGAs": [{"method": "LAK", "program": "VASP 6.6.1", "values": {"formation energy": -1.736}, "magnetic_order": "ferrimagnetic"}, {"method": "r²SCAN", "program": "VASP 6.6.1", "values": {"formation energy": -1.577, "cohesive energy": 5.18}, "magnetic_order": "ferrimagnetic, undecided", "notes_on_the_results": {"notes": ["Its formation energy is from ferromagnetic fcc Co (space group Fm-3m, lower in r²SCAN than its usual form), ferromagnetic bcc Fe (space group Im-3m) and O₂ molecules."]}}], "functionals with a Hubbard U": [{"method": "PBE+U", "program": "our DFT code", "is_fitted_to_such_measurements": true, "notes": ["The reference energies of O₂, F₂, Cl₂ and each metal with a U, and most values of U, were fitted to measured formation enthalpies, which may have included this crystal's."], "values": {"formation energy": -1.565}, "magnetic_order": "ferrimagnetic", "vCPU_hours": 0.61, "longest_run": "Our DFT code, PBE+U search for the lowest filling of the orbitals (14 atoms, 16 k-points, spin-polarised, light settings): 38 s on 4 vCPUs (AMD EPYC)"}, {"method": "r²SCAN+U", "program": "our DFT code", "is_fitted_to_such_measurements": true, "notes": ["The reference energies of O₂, F₂, Cl₂ and each metal with a U, and most values of U, were fitted to measured formation enthalpies, which may have included this crystal's."], "values": {"formation energy": -1.6}, "magnetic_order": "ferrimagnetic", "vCPU_hours": 0.9, "longest_run": "Our DFT code, r²SCAN+U search for the lowest filling of the orbitals (14 atoms, 16 k-points, spin-polarised, light settings): 58 s on 4 vCPUs (AMD EPYC)"}], "hybrid functionals": [{"method": "B3LYP", "program": "our DFT code", "values": {"formation energy": -1.748}, "magnetic_order": "ferrimagnetic", "vCPU_hours": 7.1, "longest_run": "Our DFT code, B3LYP single point (14 atoms, 75 k-points, spin-polarised): 4.5 min on 16 vCPUs (AMD EPYC)"}, {"method": "HSE06", "program": "our DFT code", "values": {"formation energy": -1.715}, "magnetic_order": "ferrimagnetic", "vCPU_hours": 7.0, "longest_run": "Our DFT code, HSE06 relaxation (14 atoms, 75 k-points, spin-polarised, 6 steps): 4.6 min on 16 vCPUs (AMD EPYC)"}, {"method": "HSE06+D3", "program": "our DFT code", "caution": "Some of these results are doubtful; see the notes after them.", "values": {"formation energy": -1.738}, "magnetic_order": "ferrimagnetic", "vCPU_hours": 7.5, "longest_run": "Our DFT code, HSE06+D3 single point (14 atoms, 75 k-points, spin-polarised): 6.6 min on 16 vCPUs (AMD EPYC)", "notes_on_the_results": {"notes": ["D3's coefficients change steeply with this crystal's size, which may have given it a false cell, energy, modulus or magnetic order."]}}, {"method": "HSEsol", "program": "our DFT code", "values": {"formation energy": -1.736}, "magnetic_order": "ferrimagnetic", "vCPU_hours": 14, "longest_run": "Our DFT code, HSEsol relaxation (14 atoms, 75 k-points, spin-polarised, 6 steps): 12 min on 16 vCPUs (AMD EPYC)"}, {"method": "PBE0", "program": "our DFT code", "values": {"formation energy": -1.726}, "magnetic_order": "ferrimagnetic", "vCPU_hours": 5.8, "longest_run": "Our DFT code, PBE0 single point (14 atoms, 75 k-points, spin-polarised): 2.4 min on 16 vCPUs (AMD EPYC)"}, {"method": "r²SCAN0", "program": "our DFT code", "values": {"formation energy": -2.02}, "magnetic_order": "ferrimagnetic", "vCPU_hours": 5.3, "longest_run": "Our DFT code, r²SCAN0 relaxation (14 atoms, 75 k-points, spin-polarised, 6 steps): 2.3 min on 16 vCPUs (AMD EPYC)", "notes_on_the_results": {"notes": ["Its formation energy is from hcp Co (space group P6_3/mmc, antiferromagnetic in the lowest state that our search found in r²SCAN0, unlike the real metal), ferromagnetic bcc Fe (space group Im-3m) and O₂ molecules."]}}, {"method": "r²SCANh", "program": "our DFT code", "values": {"formation energy": -1.744}, "magnetic_order": "ferrimagnetic", "vCPU_hours": 5.9, "longest_run": "Our DFT code, r²SCANh single point (14 atoms, 75 k-points, spin-polarised): 4.2 min on 16 vCPUs (AMD EPYC)"}]}, "without_a_value": [{"methods": ["SCAN in VASP"], "why": "Our set-up doesn't run it."}, {"methods": ["revTPSS in VASP"], "why": "It gave no result. It was stopped before it finished."}, {"methods": ["OFR2 in VASP"], "why": "Our set-up doesn't run it."}]}